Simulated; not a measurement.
{"formula": "Bi4GeTe7", "space_group": "P-3m1", "property": "Bader charges", "method": {"name": "r²SCAN+rVV10, with Bader's analysis of the density", "program": "our DFT code", "known_error": "In our tests on over 100 crystals, our DFT code's and VASP's mean charges of an element differed by 0.01 e in the median, and by about 0.3 e at most, in perchlorates, where our DFT code's match a calculation with all the electrons."}, "notes": ["Sites are numbered by element in the order of the structure's list, and are given only where an element's atoms differ by 0.05 e or more.", "A Bader charge is not an oxidation state: in a salt it's usually smaller, and in an alloy it also counts how the atoms share the space.", "Our own script averages the atoms' charges, and gives any maximum of the density on a bond between two like atoms of a non-metal or metalloid to those atoms.", "The values leave out spin–orbit coupling.", "The remaining notes are on the crystal's structure and ground state.", "Without spin–orbit coupling, the gap in r²SCAN+rVV10 of a compound of Pb, Bi or Po can be far wider than the real one, as it is in PbTe and Bi₂Te₃.", "With spin–orbit coupling a gap in r²SCAN+rVV10 is usually too narrow, so it needn't be nearer the real one than the gap without."], "values": {"mean_charges_e": {"Bi": 0.76, "Ge": 0.48, "Te": -0.5}, "charges_of_unlike_sites_e": {"Te1": -0.67, "Te2": -0.43, "Te3": -0.43, "Te4": -0.56}, "mean_basin_volumes_Å3": {"Bi": 27.2, "Ge": 20.5, "Te": 39.0}}, "structure": {"cell": {"a": 4.359, "c": 24.436}, "sites": [["Bi", "2d", "1/3", "2/3", 0.1523], ["Bi", "2d", "1/3", "2/3", 0.4159], ["Ge", "1a", 0, 0, 0], ["Te", "1b", 0, 0, 0.5], ["Te", "2c", 0, 0, 0.2231], ["Te", "2d", "1/3", "2/3", 0.6549], ["Te", "2d", "1/3", "2/3", 0.9329]], "relaxed_in": "r²SCAN+rVV10", "starting_structure": "a calculated one from the Materials Project"}, "ground_state": {"method": "r²SCAN+rVV10", "program": "our DFT code", "energy_above_hull_meV_per_atom": 11, "magnetic_order": "none"}, "run_times": {"this_property": ["Our DFT code, r²SCAN+rVV10 single point with Bader charges (12 atoms, 144 k-points): 27 s on 4 vCPUs (AMD EPYC)."]}}